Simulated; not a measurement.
{"formula": "Mn3PS8", "space_group": "R-3m", "property": "altermagnetism and spin splitting", "method": {"name": "r²SCAN+rVV10", "program": "dft", "known_error": "Its classing of a given order agreed with a second analysis for all 137 antiferromagnets in our tests, so it is as sure as the calculated order and structure."}, "notes": ["The remaining notes are on the crystal's structure and ground state.", "Without a U, the gap in r²SCAN+rVV10 of a compound with moments on an open d shell can be several times too narrow.", "r²SCAN+rVV10 can choose the wrong magnetic order, or give one to a crystal that really has none."], "values": {"is_altermagnet": false, "largest_spin_moment_within_a_sphere_μB": 2.79}, "structure": {"cell": {"a": 6.658, "c": 17.195}, "sites": [["Mn", "9d", 0.5, 0, 0.5], ["P", "3b", 0, 0, 0.5], ["S", "6c", 0, 0, 0.2434], ["S", "18h", 0.1642, 0.8358, 0.5744]], "relaxed_in": "r²SCAN+rVV10", "starting_structure": "a calculated one from the Alexandria database"}, "ground_state": {"method": "r²SCAN+rVV10", "program": "dft", "energy_above_hull_meV_per_atom": 29, "magnetic_order": "antiferromagnetic"}, "notes_on_the_results": {"notes": ["In the calculated order, spins are parallel out to 5.77 Å, and opposed in all of the Mn–Mn pairs at 6.05 Å and in none at 6.66 Å. The real crystal's pattern can be another.", "It isn't an altermagnet, since a translation takes one spin's atoms to the other's, which makes the two spins' bands the same at every k-point. None of the orders that were searched is one."]}}